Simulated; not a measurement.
{"formula": "LiInPaCl6", "space_group": "P-31c", "property": "band gap", "method": {"name": "HSE06, without phonons or spin–orbit coupling", "program": "dft", "known_error": "We have no test on such magnets, and in our tests on four magnetic dioxides of actinides HSE06 missed the measured gap by 0.3 eV on average."}, "notes": ["The least direct gap is taken within one spin.", "HSE06's band edges were sought on its k-mesh, at points where the ground state's bands lie at or near their edges, and where its own levels pointed to a narrower gap. So a place that symmetry doesn't fix is usually taken from those bands, and is only rough.", "Spin–orbit coupling, which is left out, splits a partly filled f shell, and may change this gap markedly.", "Coordinates of k are in the reciprocal axes of the conventional cell.", "The remaining notes are on the crystal's structure and ground state.", "Few compounds of Pa have been made, so a missing competing phase is likelier than usual.", "A partly filled 5f shell has several states in r²SCAN, and a calculation can end in one that is up to 0.1 eV per atom above the lowest, with another gap and another ranking of the magnetic orders.", "r²SCAN puts the filled 5f levels of protactinium too high and the empty ones too low, so the real gap may be much wider than r²SCAN's, as it was by 1.5 to 2 eV in our tests of three dioxides.", "r²SCAN+rVV10 can choose the wrong magnetic order, or give one to a crystal that really has none."], "caution": "The crystal's structure or ground state is in some doubt; see the notes after the results.", "values": {"band_gap_eV": 3.35, "gap_type": "indirect", "valence_top_at": "Γ", "conduction_bottom_at": "near k = (0.33, 0.33, 0.33)", "least_direct_gap_eV": 3.4, "least_direct_gap_at": "near k = (0.33, 0.33, 0.33)", "band_gap_with_spin_orbit_eV": null}, "structure": {"cell": {"a": 6.752, "c": 13.514}, "sites": [["Li", "2c", "1/3", "2/3", 0.25], ["In", "2b", 0, 0, 0], ["Pa", "2d", "2/3", "1/3", 0.25], ["Cl", "12i", 0.0085, 0.3727, 0.1389]], "relaxed_in": "r²SCAN+rVV10", "starting_structure": "a calculated one from the Alexandria database"}, "ground_state": {"method": "r²SCAN+rVV10", "program": "dft", "energy_above_hull_meV_per_atom": 22, "band_gap_eV": 1.3, "band_gap_with_spin_orbit_eV": 1.02, "magnetic_order": "ferromagnetic", "kind_of_order_is_decided_in_this_method": false}, "notes_on_the_results": {"notes": ["Both edges belong to the majority spin.", "HSE06 with spin–orbit coupling isn't set up here for magnets. The change that the coupling makes in r²SCAN+rVV10 would leave a gap of 3.07 eV, but what it does to this partly filled shell there needn't hold in HSE06.", "The remaining notes are on the crystal's structure and ground state.", "The ground state's moments on protactinium are the spins alone, without the orbital moments that spin–orbit coupling brings. The real moments on protactinium, and their order, may be quite different, or they may vanish.", "The magnetic order is undecided, since the lowest states are too close to rank with confidence."]}, "run_times": {"this_property": ["HSE06 single point with band energies (18 atoms, 18 k-points, bands at 4 k-points, spin-polarised): 4.0 min on 16 vCPUs (Intel Xeon).", "HSE06 single point with band energies (18 atoms, 18 k-points, bands at 4 k-points, spin-polarised): 2.9 min on 32 vCPUs (AMD EPYC).", "PBEsol+U single point, 2 runs (18 atoms, 12 k-points, spin-polarised): 13 to 23 s each on 4 vCPUs (Intel Xeon).", "PBEsol+U search for the lowest filling of the orbitals (18 atoms, 12 k-points, spin-polarised, light settings): 9 s on 4 vCPUs (AMD EPYC).", "Together these used 2.7 vCPU-hours."]}}